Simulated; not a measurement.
{"material": "A free film of wurtzite (P6₃mc) ZnO with (10-10) faces, 3 layers of cations thick, at its crystal's own lattice, bare", "series": ["A free film of wurtzite (P6₃mc) ZnO with (10-10) faces, at its crystal's own lattice, bare. What changes is the thickness.", "A free film of a compound in the phase wurtzite (P6₃mc) with (10-10) faces, 3 layers of cations thick, at its crystal's own lattice, bare. What changes is the compound."], "method": "Plane-wave PAW DFT in VASP 6.6.1, with static nuclei and a 600 eV cutoff, on a neutral periodic film of Zn6O6 with 14 Å of vacuum and a dipole correction. It was cut from the crystal's r²SCAN+rVV10 structure (indexed on a cell of 3.231, 3.231 and 5.200 Å at 90.0°, 90.0° and 120.0°), with a face of 3.231 × 5.200 Å at 90.0°. Energies are on a 3×3 k-mesh that is shifted off Γ. Levels are on a 6×4 one with Γ, which can miss a band's edge, and so are HSE06's energies, as differences from r²SCAN+rVV10's. One-shot HSE06 is HSE06's energy and levels on r²SCAN+rVV10's orbitals, without self-consistency. There is no vibrational energy, substrate or electrode. The learned potential PET-MAD, with an electrostatic term of ours, relaxed 240 arrangements of a face on 2 cuts of the crystal, with the inside held, and then 45 whole films. With its steps, r²SCAN+rVV10 relaxed 1 structure. No larger cell was searched, and no other phase unless the film fell into it. Every atom was free, with no symmetry. The other functionals' values are single points on that structure and on its crystal's. By our own marks, a film keeps its phase if at most a twentieth of its middle layers' bonds break, as few are new, and as vectors they lie within 0.28 Å of the crystal's on average. A bond that moves by over 1.2 Å counts as broken.", "known_errors": ["r²SCAN+rVV10's bare surface energies, as means over Wulff shapes, against 17 measured on oxides, nearly all by calorimetry on powders: 28% off on average (our mark is 25%), and 7 are too large in size; the changes between them are 79% off (mark 50%), and 37 of 49 go the right way. This missed our marks. The measurements disagree too: monoclinic ZrO2 has 3.45 J/m² by its heat of solution (Radha et al., 2009), and 1.93 by that of adsorbing water (Drazin and Castro, 2015).", "r²SCAN+rVV10's shifts of the outer atoms, against 18 from diffraction on TiO2, Al2O3, MgO and ZnO: 64% off on average (our mark is 40%), and 12 are too large in size; 16 of 18 have the right sign. This missed our marks.", "The crystals' ionisation energies in HSE06, one-shot or self-consistent, against 9 from photoemission on oxides and GaN: 7% off on average (our mark is 10%), and 3 are too large in size; the changes between them are 71% off (mark 50%), and 24 of 27 go the right way. This missed our marks.", "A search with twice the effort, from another seed, found a lower form, by over 0.02 J/m², in 0 of 40 bare films that keep their phase. The largest gain was 0.00 J/m², or 0% of their mean surface energy.", "The records give the forms so found, but a film with no such start may have missed as much.", "In PBEsol, Quantum ESPRESSO's energies for each area differ from VASP's by 1.1% on average, in 82 of our bare films.", "On average over the 27 of our bare ZnO films that had both, one-shot HSE06 differs from self-consistent HSE06 by 0.4% in the energy for each area, +0.32 eV (+5.0%) in the ionisation energy and +0.09 eV (+3.4%) in the gap."], "thickness_at_the_crystal's_density_nm": 0.84, "r²SCAN+rVV10_phase": "Of the 16 bonds that its middle has as cut, it has broken 0, and it has made 0 new. As vectors they lie 0.17 Å from the crystal's. The coordination there is 4.0. So it keeps its phase.", "energies": {"about": "The film's energy over that of its crystal, for the area of its two faces, so it's their mean.", "surface_energy_J_per_m2": {"r²SCAN+rVV10": 1.275, "r²SCAN": 1.105, "PBEsol": 0.987, "LDA": 1.118, "one-shot HSE06": 0.998, "HSE06": 0.996, "spread_as_percent_of_the_main_value": 23}, "the_compound's_usual_phase": "wurtzite (P6₃mc)", "the_film's_energy_over_that_phase's_crystal_meV_per_cation": {"r²SCAN+rVV10": 445.8, "r²SCAN": 386.2, "PBEsol": 344.9, "LDA": 390.7, "one-shot HSE06": 348.7, "HSE06": 348.1}}, "r²SCAN+rVV10_stress": {"about": "The film's stress beyond its crystal's, as the mean of its two faces. It's positive where a face would shrink, and x is along the cell's first axis.", "surface_stress_N_per_m": {"xx": -1.63, "yy": -1.31, "xy": 0.0}}, "r²SCAN+rVV10_polarisation": {"cations'_mean_shift_against_the_anions_along_x_y_and_the_normal_A": {"in_the_crystal": [0.0, 0.624, 0.0], "in_the_film's_middle": [0.0, 0.639, 0.0]}, "about_that_shift": "The film's is the crystal's, plus the mean change in each middle cation's offset from the centre of the 5 anions that are its nearest in the unstrained crystal.", "that_shift_in_the_middle_along_the_crystal's_as_percent_of_it": 102}, "levels_eV": {"the_top's_vacuum_over_the_bottom's": {"r²SCAN+rVV10": -0.01, "r²SCAN": -0.01, "PBEsol": -0.01, "LDA": -0.01, "HSE06": -0.01}, "about_the_edges": "Against the vacuum beside each face. The film's own edges are its last filled and first empty levels, wherever in the film they lie. The crystal's edges are those of the bulk, placed by the mean potential at the middle layers' cations, so they leave out surface states and confinement.", "the_film's_own_edges": {"r²SCAN+rVV10": {"top": {"ionisation_energy": 5.92, "electron_affinity": 4.57}, "bottom": {"ionisation_energy": 5.93, "electron_affinity": 4.57}, "gap": 1.35}, "one-shot HSE06": {"top": {"ionisation_energy": 7.0, "electron_affinity": 4.32}, "bottom": {"ionisation_energy": 7.01, "electron_affinity": 4.32}, "gap": 2.69}, "HSE06": {"top": {"ionisation_energy": 6.71, "electron_affinity": 4.1}, "bottom": {"ionisation_energy": 6.71, "electron_affinity": 4.11}, "gap": 2.61}}, "the_crystal's_edges": {"r²SCAN+rVV10": {"top": {"ionisation_energy": 6.38, "electron_affinity": 5.2}, "bottom": {"ionisation_energy": 6.39, "electron_affinity": 5.2}, "gap": 1.19}, "one-shot HSE06": {"top": {"ionisation_energy": 7.45, "electron_affinity": 4.87}, "bottom": {"ionisation_energy": 7.45, "electron_affinity": 4.87}, "gap": 2.58}, "HSE06": {"top": {"ionisation_energy": 7.18, "electron_affinity": 4.66}, "bottom": {"ionisation_energy": 7.19, "electron_affinity": 4.67}, "gap": 2.52}}}, "r²SCAN+rVV10_structure": {"about": "Coordinations are Hoppe's effective ones, with their weighted bond lengths. An anion's charge is Bader's, with its hydrogens'. A face's anions are those down to 1.2 Å under its outer layer of cations.", "space_group_within_0.05_A": "Pmn2_1", "its_cut_leaves_two_like_faces": true, "the_crystal": {"coordination": 4.0, "bond_A": 1.969, "bader_charge_e": 1.27, "anions": ["2 O on 4 cations at 1.97 Å, -1.27 e"]}, "layers_of_cations_from_the_top": {"coordination": [3.4, 4.0, 3.4], "bond_A": [1.921, 1.967, 1.921], "bader_charge_e": [1.24, 1.25, 1.24]}, "spacings_between_them_A": [2.686, 2.685], "their_changes_from_the_crystal's_percent": [-4.0, -4.0], "each_face's_anions_and_any_foreign_ones_inside": {"top": ["1 O on 3 cations at 1.88 Å, -1.22 e", "1 O on 4 cations at 1.96 Å, -1.25 e"], "bottom": ["1 O on 3 cations at 1.88 Å, -1.22 e", "1 O on 4 cations at 1.96 Å, -1.25 e"]}, "cell_A": [[3.231, 0.0, 0.0], [0.0, 5.2, 0.0], [0.0, 0.0, 20.5]], "fractional_positions": {"O": "0.4986 0.8768 0.6597; 0.9987 0.3717 0.6115; 0.9986 0.8712 0.5250; 0.4986 0.3713 0.4750; 0.4985 0.8724 0.3885; 0.9984 0.3776 0.3403", "Zn": "0.4987 0.5295 0.6413; 0.9986 0.9951 0.6207; 0.9985 0.4942 0.5173; 0.4985 0.9943 0.4827; 0.4984 0.4957 0.3793; 0.9985 0.0304 0.3587"}}, "run_times": ["a crystal's r²SCAN+rVV10 relaxation in VASP, with steps from PET-MAD, 4 runs (2 to 4 atoms): 198 to 322 s each on 8 vCPUs (AMD EPYC).", "a search of the faces with the learned potential PET-MAD, 3 runs (12 atoms): 57 to 91 s each on 16 vCPUs (AMD EPYC).", "a film's r²SCAN+rVV10 relaxation in VASP, with steps from PET-MAD (12 atoms): 817 s on 8 vCPUs (Intel Xeon).", "relaxations with the learned potential PET-MAD (12 atoms): 19 s on 8 vCPUs (AMD EPYC).", "a film's single points in VASP, in r²SCAN+rVV10, r²SCAN, PBEsol and the LDA, with Bader's charges by critic2 (12 atoms): 294 s on 8 vCPUs (Intel Xeon).", "a film's one-shot HSE06 single point in VASP, after one in r²SCAN+rVV10 (12 atoms): 236 s on 16 vCPUs (AMD EPYC).", "a film's HSE06 single point in VASP, after one in r²SCAN+rVV10 (12 atoms): 3,251 s on 16 vCPUs (AMD EPYC).", "a crystal's single points in VASP, in r²SCAN+rVV10, r²SCAN, PBEsol and the LDA, with Bader's charges by critic2, 2 runs (4 atoms): 141 to 258 s each on 8 vCPUs (AMD EPYC).", "a crystal's one-shot HSE06 single point in VASP, after one in r²SCAN+rVV10, 2 runs (4 atoms): 348 to 370 s each on 8 vCPUs (AMD EPYC).", "a crystal's HSE06 single point in VASP, after one in r²SCAN+rVV10, 2 runs (4 atoms): 1,445 to 2,383 s each on 32 vCPUs (AMD EPYC, Intel Xeon).", "a crystal's r²SCAN+rVV10 relaxation in VASP, with steps from PET-MAD (8 atoms): 727 s on 16 vCPUs (AMD EPYC)."]}